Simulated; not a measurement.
{"formula": "Cd4Al6O12S", "space_group": "I-43m", "property": "Seebeck coefficient against doping and temperature", "of": {"carriers": "electrons"}, "method": {"name": "Boltzmann equation at a constant relaxation time, on r²SCAN's bands with spin–orbit coupling", "program": "The DFT code and BoltzTraP2 26.3.1", "known_error": "In our only tests with gaps over 1 eV in r²SCAN, on three oxides and TiCoSb, whose gaps reach 2.2 eV, it fell short of all 14 measured coefficients, typically by a third."}, "notes": ["BoltzTraP2 interpolated the bands from 37 k-points that symmetry leaves distinct, and misses further points near the edges by about 3 meV.", "Each mass is that of one parabolic band with as many electrons and the same conductivity or Seebeck coefficient.", "While one sign of carrier conducts, the coefficient depends on how the relaxation time changes with energy, and not on its length. The second set of values has scattering in proportion to the density of states, which in doped crystals missed measurements by more, nearly always falling short, and sometimes had the wrong sign.", "The highest power factor is sought among the dopings of 10¹⁷ to 10²¹ per cm³ that give the coefficient the carriers' own sign, and leave the Fermi level within 0.5 eV of the gap.", "Doping only moves the Fermi level in the static crystal's bands, which is crude at 10²¹ per cm³. Phonon drag and polarons are left out, and whether the crystal can be so doped or so heated isn't calculated.", "The remaining notes are on the crystal's structure and ground state.", "The gap in r²SCAN is typically 20 to 30% too narrow, by our tests."], "caution": "Some of these results are doubtful; see the notes after them.", "values": {"net_doping_per_cm3": [1e+18, 1e+19, 1e+20, 1e+21], "seebeck_coefficient_microvolt_per_K": {"300 K": [-374, -187, -56, null], "600 K": [-465, -271, -105, null], "900 K": [-519, -323, -144, null]}, "seebeck_coefficient_with_scattering_by_density_of_states_microvolt_per_K": {"300 K": [-325, -145, -34, null], "600 K": [-415, -223, -69, null], "900 K": [-467, -272, -100, null]}, "conductivity_over_relaxation_time_1e18_per_ohm_m_s": {"300 K": [0.069, 0.69, 6.4, null], "600 K": [0.067, 0.66, 6.3, null], "900 K": [0.064, 0.64, 6.1, null]}, "fermi_level_above_the_conduction_band_bottom_eV": {"300 K": [-0.05, 0.03, 0.19, null], "600 K": [-0.15, -0.02, 0.17, null], "900 K": [-0.27, -0.09, 0.15, null]}, "conductivity_mass_in_electron_masses": {"300 K": [0.41, 0.41, 0.44, null], "600 K": [0.42, 0.42, 0.45, null], "900 K": [0.44, 0.44, 0.46, null]}, "seebeck_mass_in_electron_masses": {"300 K": [0.4, 0.4, 0.41, null], "600 K": [0.4, 0.4, 0.41, null], "900 K": [0.41, 0.41, 0.41, null]}, "highest_power_factor_over_relaxation_time_1e10_W_per_m_K2_s": {"300 K": 2.6, "600 K": 7.1, "900 K": 13}, "doping_at_that_power_factor_per_cm3": {"300 K": 2e+19, "600 K": 6e+19, "900 K": 1e+20}, "seebeck_coefficient_at_that_power_factor_microvolt_per_K": {"300 K": -130, "600 K": -135, "900 K": -137}, "gap_of_these_bands_eV": 3.36}, "structure": {"cell": {"a": 8.843}, "sites": [["Cd", "8c", 0.1659, 0.1659, 0.1659], ["Al", "12d", 0.25, 0.5, 0], ["O", "24g", 0.1404, 0.1404, 0.4126], ["S", "2a", 0, 0, 0]], "relaxed_in": "r²SCAN", "starting_structure": "a calculated one from the Materials Project"}, "ground_state": {"method": "r²SCAN", "program": "dft", "energy_above_hull_meV_per_atom": 0, "magnetic_order": "none"}, "notes_on_the_results": {"notes": ["The bands have a gap of 3.36 eV, against a gap of 3.37 eV without spin–orbit coupling.", "Within 0.3 eV of their bottom, the conduction bands have minima at Γ (one valley).", "A null Seebeck coefficient at one doping is where the Fermi level would lie over 0.5 eV beyond the gap, which wasn't calculated."]}, "run_times": {"this_property": ["r²SCAN+SOC single point with band energies, 3 runs (23 atoms, 3×3×3 k-mesh): from 15 s (bands at 8 k-points) to 29 s (bands at 10 k-points) on 16 vCPUs, summing to 69 s.", "BoltzTraP2, band interpolation and Boltzmann transport (23 atoms, 38 bands, 37 irreducible k-points): 9 s on 4 vCPUs (AMD EPYC).", "BoltzTraP2, band interpolation and search for valleys (23 atoms, 38 bands, 37 irreducible k-points): 2 s on 4 vCPUs (AMD EPYC).", "Together these used 19 vCPU-minutes."]}}